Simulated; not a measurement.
{"material": "ZrO2, as a (101) film at +2% biaxial strain", "series": ["ZrO2, in a cell of 32 formula units, as a film at +2% strain: the film's plane changes", "Fluorite oxides, in a cell of 32 formula units, as a (101) film at +2% strain: the host changes", "ZrO2, in a cell of 32 formula units, as a (101) film: the strain changes"], "method": "Plane-wave PAW DFT in our DFT code, with static nuclei, in a neutral periodic cell of 32 formula units, Zr32O64. Structures were searched with the learned potential PET-MAD, which also proposed the steps, and relaxed on r²SCAN+rVV10's forces at the k-point (¼, ¼, ¼). Values in r²SCAN, PBEsol and LDA are each relaxed again in that functional, on its own lattice, and HSE06's are single points on the r²SCAN+rVV10 structures. Energies, gaps and charges are taken on four k-points that include Γ, after a search for lower electronic states, which also tries spin in the main method, and in the others if the gap is narrow. A gap is between the last filled and the first empty level there, a defect's included. The smooth cutoff is centred at 570 eV, or 510 eV in HSE06. The film is a bulk cell with no surfaces, whose plane is held at this strain from the same composition's stress-free polar phase (positive is tensile). It can stretch and shear out of that plane. The polar phase's long axis is a, its polar and spacer layers alternate along b, and its polar axis is c. Space groups are those of the pure oxides. Each phase was tested for a plateau by relaxing its atoms further, towards 0.001 eV/Å, and then its cell if they moved, and any fall of over 0.5 meV per formula unit was kept. Coordinations are Hoppe's effective ones, with their weighted bond lengths. Each rival phase is clamped to the same plane, in the lowest of the orientations that fit it best. The polar phase has the film's named orientation, and is listed again in its own lowest one, which is the fair match for its rivals. Lattices are in the first one's axes. The other methods keep the main one's orientations, which needn't be their lowest, as the functionals differ in how far they favour a denser one. A phase that wasn't found may last in an orientation that fits less well. Two cells' levels are lined up by the mean electrostatic potential at their O atoms. There is no vibrational, surface or interface energy.", "known_errors": ["The checks against measurements give mean differences, for r²SCAN+rVV10 unless another method is named. Our marks were set beforehand. A value's is in brackets, and changes between compositions or stresses have to be within 50% of their size, with 80% going the right way.", "The polar phase's lattice constants, against measured ones of HfO2 with Ce, Y or Zr and of ZrO2: 0.6% off on 16 values (mark 1%). This met our marks.", "The HSE06 gap, against a film of Hf0.5Zr0.5O2: 6% too high on 1 value (mark 10%). This met our marks.", "The tetragonal phase's energy over the monoclinic's at 0 K, against the heats of that change in hot HfO2 and ZrO2: 28% too high on 2 values (mark 30%); the change is 98% off. This missed our marks.", "Whether the dopants with which one lab found a high remanent polarisation (Y, La, Sr, Ba, Nd, Sm and Er) favour polar over monoclinic HfO2, at 6.25%, more than those with a low one (Al, Ga, In, Mg, Co and Ni): 42 of 42 pairs go the right way. This met our marks. The order within either group wasn't tested.", "Which way HfO2's phases move with more Y, Sr, Ba, Mg or Ce, against experiment: 5 of 6 go the right way. This met our marks. The wrong one is Mg's.", "Other dopants weren't checked, nor the effects of vacancies or strain.", "VASP's r²SCAN+rVV10 differs by 6% on 23 energies (of 36 meV per formula unit on average).", "In undoped crystals, on 33 energies (of 47 meV per formula unit on average), the differences from the RPA are 6% for r²SCAN+rVV10, 33% for r²SCAN, 13% for PBEsol, 35% for LDA and 50% for HSE06.", "A doped cell's stress-free phases are searched twice, the second time harder. So a lower form may remain.", "Another quasi-random arrangement of the dopants changed 84 energies between phases by 24% on average, and 28 meV per formula unit at most."], "energy_over_the_polar_phase_meV_per_formula_unit": {"monoclinic (P2₁/c)": {"r²SCAN+rVV10": 14.2, "r²SCAN": 11.2, "PBEsol": 7.6, "LDA": 13.2, "HSE06": 7.5, "methods_agree_on_the_sign": "yes"}, "antipolar orthorhombic (Pbca)": {"r²SCAN+rVV10": -4.9, "r²SCAN": 0.1, "PBEsol": -2.7, "LDA": -5.2, "HSE06": 3.0, "methods_agree_on_the_sign": "no"}, "tetragonal (P4₂/nmc)": {"r²SCAN+rVV10": 16.8, "r²SCAN": 18.6, "PBEsol": 16.6, "LDA": 6.9, "HSE06": 20.5, "methods_agree_on_the_sign": "yes"}, "best-oriented polar": {"r²SCAN+rVV10": 0.0, "r²SCAN": 0.0, "PBEsol": 0.0, "LDA": 0.0, "HSE06": 0.0, "methods_agree_on_the_sign": "too close to tell"}}, "lowest_of_these": {"r²SCAN+rVV10": "antipolar", "r²SCAN": "polar or best-oriented polar or antipolar (within 2 meV)", "PBEsol": "antipolar", "LDA": "antipolar", "HSE06": "polar or best-oriented polar (within 2 meV)"}, "changes": {"from": "ZrO2, as a (101) film at 0% biaxial strain", "the monoclinic (P2₁/c) phase's energy over that of the polar phase in the film's named orientation, in meV per formula unit": {"r²SCAN+rVV10": -71.0, "r²SCAN": -75.1, "PBEsol": -70.1, "LDA": -69.9, "HSE06": -85.0, "methods_agree_on_the_sign": "yes"}, "the antipolar orthorhombic (Pbca) phase's energy over that of the polar phase in the film's named orientation, in meV per formula unit": {"r²SCAN+rVV10": 7.8, "r²SCAN": 9.0, "PBEsol": 7.4, "LDA": 6.9, "HSE06": 9.2, "methods_agree_on_the_sign": "yes"}, "the tetragonal (P4₂/nmc) phase's energy over that of the polar phase in the film's named orientation, in meV per formula unit": {"r²SCAN+rVV10": -11.3, "r²SCAN": -12.9, "PBEsol": -10.6, "LDA": -5.0, "HSE06": -11.9, "methods_agree_on_the_sign": "yes"}, "the best-oriented polar phase's energy over that of the polar phase in the film's named orientation, in meV per formula unit": {"r²SCAN+rVV10": 0.0, "r²SCAN": 0.0, "PBEsol": 0.0, "LDA": 0.0, "HSE06": 0.0, "methods_agree_on_the_sign": "too close to tell"}, "the polar phase's gap, in eV": {"r²SCAN+rVV10": -0.06, "r²SCAN": -0.04, "PBEsol": -0.06, "LDA": -0.08, "HSE06": -0.04, "methods_agree_on_the_sign": "yes"}, "the polar phase's last filled and first empty levels, in eV": {"HSE06": [0.04, 0.0]}}, "phases": {"polar orthorhombic (Pca2₁)": {"search": "PET-MAD relaxed 1 start, of which 1 kept this phase, and r²SCAN+rVV10 refined 1.", "r²SCAN+rVV10": {"a_b_c_A": [5.282, 5.162, 5.091], "angles_deg": [90.0, 92.1, 90.0], "volume_per_cation_site_A3": 34.68, "by_element": {"Zr": {"coordination": 6.7, "bond_A": 2.156, "bader_charge_e": 2.69}, "O": {"coordination": 3.4, "bond_A": 2.156, "bader_charge_e": -1.35}}, "mean_anion_shifts_from_fluorite_A": {"tetragonal_along_a": 0.363, "polar_along_c": 0.264, "antipolar_along_c": 0.255}, "mean_stress_in_the_plane_GPa": 6.6}, "r²SCAN": {"a_b_c_A": [5.299, 5.173, 5.103], "angles_deg": [90.0, 92.1, 90.0]}, "PBEsol": {"a_b_c_A": [5.265, 5.152, 5.078], "angles_deg": [90.0, 92.1, 90.0]}, "LDA": {"a_b_c_A": [5.219, 5.117, 5.041], "angles_deg": [90.0, 92.1, 90.0]}, "gap_eV": {"r²SCAN+rVV10": 4.34, "r²SCAN": 4.36, "PBEsol": 3.81, "LDA": 3.82, "HSE06": 5.48}}, "monoclinic (P2₁/c)": {"search": "PET-MAD relaxed 2 starts, of which 2 kept this phase, and r²SCAN+rVV10 refined 2.", "r²SCAN+rVV10": {"a_b_c_A": [5.038, 5.162, 5.121], "angles_deg": [90.0, 94.6, 90.0], "volume_per_cation_site_A3": 33.19, "by_element": {"Zr": {"coordination": 6.7, "bond_A": 2.126, "bader_charge_e": 2.68}, "O": {"coordination": 3.4, "bond_A": 2.122, "bader_charge_e": -1.34}}, "mean_stress_in_the_plane_GPa": -9.9}, "r²SCAN": {"a_b_c_A": [5.042, 5.173, 5.149], "angles_deg": [90.0, 94.6, 90.0]}, "PBEsol": {"a_b_c_A": [5.021, 5.152, 5.113], "angles_deg": [90.0, 94.6, 90.0]}, "LDA": {"a_b_c_A": [4.993, 5.117, 5.056], "angles_deg": [90.0, 94.7, 90.0]}, "gap_eV": {"r²SCAN+rVV10": 4.52, "r²SCAN": 4.51, "PBEsol": 3.96, "LDA": 4.0, "HSE06": 5.61}, "last_filled_and_first_empty_levels'_shifts_from_the_polar_phase_eV": {"HSE06": [-0.21, -0.07]}}, "antipolar orthorhombic (Pbca)": {"search": "PET-MAD relaxed 6 starts, of which 6 kept this phase, and r²SCAN+rVV10 refined 4.", "r²SCAN+rVV10": {"a_b_c_A": [5.292, 5.162, 5.063], "angles_deg": [90.0, 92.3, 90.0], "volume_per_cation_site_A3": 34.55, "by_element": {"Zr": {"coordination": 6.8, "bond_A": 2.165, "bader_charge_e": 2.69}, "O": {"coordination": 3.4, "bond_A": 2.163, "bader_charge_e": -1.35}}, "mean_stress_in_the_plane_GPa": 8.2}, "r²SCAN": {"a_b_c_A": [5.303, 5.173, 5.078], "angles_deg": [90.0, 92.3, 90.0]}, "PBEsol": {"a_b_c_A": [5.278, 5.152, 5.052], "angles_deg": [90.0, 92.3, 90.0]}, "LDA": {"a_b_c_A": [5.237, 5.117, 5.014], "angles_deg": [90.0, 92.2, 90.0]}, "gap_eV": {"r²SCAN+rVV10": 4.22, "r²SCAN": 4.21, "PBEsol": 3.68, "LDA": 3.71, "HSE06": 5.34}, "last_filled_and_first_empty_levels'_shifts_from_the_polar_phase_eV": {"HSE06": [-0.12, -0.26]}}, "tetragonal (P4₂/nmc)": {"search": "PET-MAD relaxed 2 starts, of which 2 kept this phase, and r²SCAN+rVV10 refined 2.", "r²SCAN+rVV10": {"a_b_c_A": [5.079, 5.162, 5.231], "angles_deg": [90.0, 92.8, 90.0], "volume_per_cation_site_A3": 34.25, "by_element": {"Zr": {"coordination": 6.4, "bond_A": 2.151, "bader_charge_e": 2.69}, "O": {"coordination": 3.2, "bond_A": 2.151, "bader_charge_e": -1.35}}, "mean_stress_in_the_plane_GPa": 4.4}, "r²SCAN": {"a_b_c_A": [5.087, 5.173, 5.25], "angles_deg": [90.0, 92.9, 90.0]}, "PBEsol": {"a_b_c_A": [5.066, 5.152, 5.208], "angles_deg": [90.0, 92.9, 90.0]}, "LDA": {"a_b_c_A": [5.034, 5.117, 5.146], "angles_deg": [90.0, 93.1, 90.0]}, "gap_eV": {"r²SCAN+rVV10": 4.48, "r²SCAN": 4.49, "PBEsol": 3.9, "LDA": 3.88, "HSE06": 5.6}, "last_filled_and_first_empty_levels'_shifts_from_the_polar_phase_eV": {"HSE06": [-0.2, -0.07]}}, "best-oriented polar": {"search": "PET-MAD relaxed 5 starts, of which 5 kept this phase, and r²SCAN+rVV10 refined 4.", "r²SCAN+rVV10": {"a_b_c_A": [5.091, 5.162, 5.281], "angles_deg": [90.0, 92.1, 90.0], "volume_per_cation_site_A3": 34.68, "by_element": {"Zr": {"coordination": 6.7, "bond_A": 2.156, "bader_charge_e": 2.69}, "O": {"coordination": 3.4, "bond_A": 2.156, "bader_charge_e": -1.35}}, "mean_stress_in_the_plane_GPa": 6.6}, "r²SCAN": {"a_b_c_A": [5.103, 5.173, 5.299], "angles_deg": [90.0, 92.1, 90.0]}, "PBEsol": {"a_b_c_A": [5.078, 5.152, 5.265], "angles_deg": [90.0, 92.1, 90.0]}, "LDA": {"a_b_c_A": [5.041, 5.117, 5.219], "angles_deg": [90.0, 92.1, 90.0]}, "gap_eV": {"r²SCAN+rVV10": 4.34, "r²SCAN": 4.36, "PBEsol": 3.81, "LDA": 3.82, "HSE06": 5.48}, "last_filled_and_first_empty_levels'_shifts_from_the_polar_phase_eV": {"HSE06": [0.0, 0.0]}}, "non-polar orthorhombic (Pbcn)": {"not_found": "It wasn't found without stress, so it wasn't tried as a film."}}, "r²SCAN+rVV10_structure_of_the_polar_phase": {"cell_A": [[10.562, -0.001, -0.189], [0.0, 10.324, 0.0], [-0.19, -0.001, 10.18]], "fractional_positions": {"Zr": "0.0146 0.0089 0.9993; 0.0146 0.0089 0.4993; 0.9854 0.2442 0.2507; 0.9854 0.2442 0.7508; 0.0146 0.5089 0.9992; 0.0146 0.5089 0.4993; 0.9855 0.7442 0.2508; 0.9854 0.7442 0.7508; 0.2354 0.0057 0.2507; 0.2354 0.0058 0.7507; 0.2646 0.2411 0.9992; 0.2646 0.2411 0.4992; 0.2354 0.5058 0.2507; 0.2354 0.5058 0.7507; 0.2646 0.7411 0.9992; 0.2646 0.7411 0.4992; 0.5146 0.0089 0.9993; 0.5145 0.0089 0.4993; 0.4855 0.2442 0.2508; 0.4854 0.2442 0.7508; 0.5146 0.5089 0.9993; 0.5146 0.5089 0.4993; 0.4854 0.7442 0.2508; 0.4854 0.7442 0.7508; 0.7354 0.0058 0.2507; 0.7354 0.0057 0.7507; 0.7646 0.2411 0.9993; 0.7646 0.2411 0.4992; 0.7354 0.5058 0.2507; 0.7354 0.5058 0.7507; 0.7646 0.7411 0.9992; 0.7646 0.7411 0.4993", "O": "0.1385 0.1409 0.1259; 0.1140 0.1412 0.3759; 0.1385 0.1409 0.6259; 0.1140 0.1412 0.8759; 0.0671 0.4070 0.1757; 0.1803 0.4071 0.4261; 0.0671 0.4070 0.6757; 0.1803 0.4071 0.9261; 0.1385 0.6409 0.1259; 0.1140 0.6412 0.3759; 0.1385 0.6409 0.6259; 0.1140 0.6412 0.8759; 0.0671 0.9070 0.1757; 0.1803 0.9071 0.4261; 0.0671 0.9070 0.6757; 0.1803 0.9071 0.9261; 0.3885 0.1091 0.1258; 0.3640 0.1088 0.3759; 0.3885 0.1091 0.6258; 0.3641 0.1088 0.8759; 0.3172 0.3430 0.1758; 0.4304 0.3429 0.4261; 0.3172 0.3430 0.6758; 0.4304 0.3429 0.9261; 0.3885 0.6091 0.1258; 0.3641 0.6088 0.3759; 0.3885 0.6091 0.6258; 0.3640 0.6088 0.8759; 0.3172 0.8430 0.1758; 0.4303 0.8429 0.4261; 0.3172 0.8430 0.6758; 0.4304 0.8429 0.9261; 0.6385 0.1409 0.1259; 0.6140 0.1412 0.3759; 0.6385 0.1409 0.6259; 0.6140 0.1412 0.8759; 0.5671 0.4070 0.1757; 0.6803 0.4071 0.4261; 0.5671 0.4070 0.6757; 0.6803 0.4071 0.9261; 0.6385 0.6409 0.1259; 0.6140 0.6412 0.3759; 0.6385 0.6409 0.6259; 0.6140 0.6412 0.8759; 0.5671 0.9070 0.1757; 0.6803 0.9071 0.4261; 0.5671 0.9070 0.6757; 0.6803 0.9071 0.9261; 0.8885 0.1091 0.1258; 0.8641 0.1088 0.3759; 0.8885 0.1091 0.6258; 0.8641 0.1088 0.8759; 0.8172 0.3430 0.1758; 0.9304 0.3429 0.4261; 0.8172 0.3430 0.6758; 0.9304 0.3429 0.9261; 0.8885 0.6091 0.1258; 0.8640 0.6088 0.3759; 0.8885 0.6091 0.6258; 0.8641 0.6088 0.8759; 0.8172 0.8430 0.1758; 0.9304 0.8429 0.4261; 0.8172 0.8430 0.6758; 0.9304 0.8429 0.9261"}}, "run_times": ["one phase's search with PET-MAD, and its r²SCAN+rVV10 relaxations in our DFT code, 5 runs (96 atoms): 53 to 155 s each on 4 vCPUs (AMD EPYC).", "tighter r²SCAN+rVV10 relaxations of the phases in our DFT code, 6 runs (96 atoms): 42 to 49 s each on 8 vCPUs (AMD EPYC, AMD EPYC 9755).", "one phase's r²SCAN+rVV10 relaxations in our DFT code as a clamped film, with starts and steps from PET-MAD, 5 runs (96 atoms): 46 to 196 s each on 8 vCPUs (AMD EPYC 9755, Intel Xeon).", "r²SCAN+rVV10 single points in our DFT code, with a search for lower electronic states and Bader charges (96 atoms): 1,319 s on 8 vCPUs (AMD EPYC 9755).", "the phases, bands and saddle relaxed again in r²SCAN, in our DFT code, with steps from PET-MAD (96 atoms): 1,474 s on 8 vCPUs (AMD EPYC 9755).", "tighter r²SCAN relaxations of the phases in our DFT code (96 atoms): 187 s on 8 vCPUs (AMD EPYC 9755).", "r²SCAN single points in our DFT code, with a search for lower electronic states (96 atoms): 801 s on 8 vCPUs (AMD EPYC 9755).", "the phases, bands and saddle relaxed again in PBEsol, in our DFT code, with steps from PET-MAD (96 atoms): 1,148 s on 8 vCPUs (AMD EPYC 9755).", "tighter PBEsol relaxations of the phases in our DFT code (96 atoms): 136 s on 8 vCPUs (AMD EPYC 9755).", "PBEsol single points in our DFT code, with a search for lower electronic states (96 atoms): 145 s on 8 vCPUs (AMD EPYC 9755).", "the phases, bands and saddle relaxed again in LDA, in our DFT code, with steps from PET-MAD (96 atoms): 967 s on 8 vCPUs (AMD EPYC 9755).", "tighter LDA relaxations of the phases in our DFT code (96 atoms): 168 s on 8 vCPUs (AMD EPYC 9755).", "LDA single points in our DFT code, with a search for lower electronic states (96 atoms): 181 s on 8 vCPUs (AMD EPYC 9755).", "HSE06 single points in our DFT code, with a search for lower electronic states (96 atoms): 56 s on one H100."]}